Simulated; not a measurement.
{"formula": "RbFeCl3·2H2O", "space_group": "Pcca", "property": "altermagnetism and spin splitting", "method": {"name": "r²SCAN+U (U = 2.5 eV on Fe)", "program": "dft", "known_error": "Its classing of a given order agreed with a second analysis for all 137 antiferromagnets in our tests, so it is as sure as the calculated order and structure."}, "notes": ["These values belong to the calculated collinear order, which may well not be the real one, and another order would have others.", "The remaining notes are on the crystal's structure and ground state.", "In our tests on five chlorides and bromides, the gap in r²SCAN with a U was up to 1.5 eV too narrow.", "r²SCAN+U can choose the wrong magnetic order, or give one to a crystal that really has none."], "caution": "Some of these results are doubtful; see the notes after them.", "structure": {"cell": {"a": 8.923, "b": 6.907, "c": 11.308}, "sites": [["Rb", "4d", 0.25, 0, 0.1517], ["Fe", "4c", 0, 0.4693, 0.25], ["O", "8f", 0.0717, 0.3146, 0.8691], ["H", "8f", 0.0227, 0.3041, 0.9462], ["H", "8f", 0.1791, 0.299, 0.8835], ["Cl", "4e", 0.25, 0.5, 0.1486], ["Cl", "8f", 0.0869, 0.2129, 0.3904]], "relaxed_in": "r²SCAN+U (U = 2.5 eV on Fe)", "starting_structure": "a measured one, of the deuterated compound, from the Crystallography Open Database"}, "values": {"is_altermagnet": false, "largest_spin_moment_within_a_sphere_μB": 3.47, "best_other_order_less_best_altermagnet_meV_per_magnetic_atom": -0.1}, "measured": ["Measured on RbFeCl3(H2O)2 (phase not stated): ordered moment 3.9 μB (for Fe, neutron diffraction)."], "ground_state": {"method": "r²SCAN+U", "program": "dft", "energy_above_hull_meV_per_atom": 0, "magnetic_order": "antiferromagnetic"}, "notes_on_the_results": {"notes": ["In the calculated order, spins are opposed in all of the Fe–Fe pairs at 4.48 Å and in all at 5.67 Å. The real crystal's pattern can be another.", "It isn't an altermagnet, since an inversion takes one spin's atoms to the other's, which makes the two spins' bands the same at every k-point. Of the orders that were searched, the best altermagnet lies within 0.5 meV per Fe of it, which is too close to rank. That compares the best order of each sort on the structure and k-points of the search's rougher runs, and so leaves out what each gains by relaxing."]}}